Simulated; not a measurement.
{"property": "XPS core-level shifts at a defect", "host": "hexagonal La₂O₃", "formula": "La2O3", "space_group": "P-3m1", "defect": "Al on a site of La next to Zr on a site of La", "symbol": "Al_La–Zr_La(-1)", "charge": -1, "series": ["Core-level shifts of Zr in hexagonal La₂O₃", "Core-level shifts of Al in hexagonal La₂O₃", "Core-level shifts of the host's atoms around a guest on a site of La next to Zr on a site of La in hexagonal La₂O₃"], "method": "Every value is calculated by DFT, and not measured, in the plane-wave PAW program VASP 6.6.1. The cell has 120 sites, on a lattice from r²SCAN in our DFT code, with one mean-value k-point, a cutoff of 410 eV and the PAW files Al_GW, La, O and Zr_sv. The start is the lowest state of this charge in an earlier search of many sites, shapes and spins, in r²SCAN and HSE06. Its relaxation is in the meta-GGA r²SCAN, as a closed shell. That state's bonds, charges and core levels are used to choose at most three atoms, within 5.5 Å of the defect. On that structure, r²SCAN, the screened hybrid HSE06 and the GGA PBEsol give each one's binding energy as the difference of two total energies (ΔSCF), without and with a whole core hole. Its electron leaves the cell, the valence electrons relax, and the atoms and the other core electrons are held. The hole has no spin, and there is no spin–orbit coupling. Such an energy holds a constant of the PAW file, so only its shift is given, from a reference in the same supercell. Our own code aligns each cell with the perfect one by its far atoms' core levels, and takes out the potential of a charged defect's images, as Kumagai and Oba's point charges (Phys. Rev. B 89, 195205) in the crystal's calculated static permittivity. Bader charges are from critic2, with the smooth valence density summed in the whole density's basins, so they can differ from all-electron ones. The warm-ups start from neutral atoms' density, which in a charged cell draws a harmless warning from VASP's mixer (BRMIX).", "definitions": "A positive shift is to a higher binding energy. It's that between two peaks of one sample, with one Fermi level, in the limit of few defects. A defect that moves the Fermi level also moves all the peaks together, which isn't counted. A charged defect's own potential is counted, with no screening by free carriers or by a nearby defect of the other sign. The initial-state part is from the Kohn–Sham core level in the ground state, and the screening part is the rest, which is negative where the electrons screen the hole better than at the reference. The final state is the one that an SCF with a closed shell reached, and there are no satellites, widths or intensities. Few atoms lie beside a dilute defect, so a shift doesn't show that its peak could be seen. A small v is a vacancy.", "lab_check": "This method missed its lab check, whose mark was a mean miss of 25%. On 36 shifts of a host's atom with one or two known bonds changed, r²SCAN's mean miss was 0.63 eV, or 56% of the measured shifts' mean size (59% in HSE06 and 52% in PBEsol). Of the 34 that were measured at 0.3 eV or more, it gave 33 the right sign and 1 almost no shift, but it gave the smaller shift of Si–H in silicon the wrong sign. All are lines of O, C, Si, Ge or As, so no metal's line was checked, and none was measured at a lone defect in a bulk crystal. They are of the same bond at a surface, at an interface or in a film, where its strain, screening and charge differ. Our shift was too large in 13 of the 14 where our defect was charged (mostly O–H), and too small in 15 of the 22 where it was neutral. On 6 shifts between two forms of a guest, mostly in heavily doped or implanted samples, r²SCAN's mean miss was 2.55 eV (89%), with every sign right. Most of that miss is from two shifts in SiO₂ between forms of opposite charge, which it made about 2.5 times too large.", "known_error": "In our tests in r²SCAN, a cell about twice as large moved 35 shifts at 16 charged defects by a mean 0.02 eV (1.5% of their mean size) and at most 0.08, and 12 shifts at 6 neutral ones by a mean 0.04 eV (6%) and at most 0.15, at a deep defect in silicon. A cutoff of 600 eV with harder PAW files for the light elements moved 20 shifts by a mean 0.01 eV (0.7%). Like atoms' core levels in the perfect cells differ by up to 0.04 eV, and mostly by under 0.01, so a shift of under 0.1 eV means little. Searching 61 defects again, with three times the random moves, found a lower state at 7 of their 183 stable charges (4%).", "notes": ["In our tests on a few gas molecules, the frozen core of this PAW file for Al put two Al 2p shifts a mean 0.15 eV (12%) off all-electron ΔSCF's in PySCF."], "lines": [{"line": "Zr 3d", "atom": "Zr1", "which": "the defect's own Zr", "neighbours_in_r²SCAN": "5 O at 2.06 to 2.38 Å and 1 Al at 3.17 Å", "Bader_charge_in_r²SCAN_e": 1.88, "against": "the line of Zr_La(+1) in the same crystal", "shift_eV": {"r²SCAN": -1.85, "HSE06": -2.17, "PBEsol": -1.54}, "agreement_between_methods": "The three methods agree on the sign. They span 0.63 eV, or 34% of their mean size.", "parts_in_r²SCAN_eV": {"initial_state": -1.11, "screening": -0.74}, "alignment_and_images_included_in_r²SCAN_eV": -0.31, "reference_sites_in_r²SCAN": [{"neighbours": "6 O at 2.06 to 2.24 Å", "Bader_charge_e": 2.58}]}, {"line": "Al 2p", "atom": "Al2", "which": "the defect's own Al", "neighbours_in_r²SCAN": "4 O at 1.77 to 1.83 Å, 1 Zr at 3.17 Å and 2 La at 3.23 Å", "Bader_charge_in_r²SCAN_e": 2.45, "against": "the line of Al_La(0) in the same crystal", "shift_eV": {"r²SCAN": -0.24, "HSE06": -0.25, "PBEsol": -0.24}, "agreement_between_methods": "The three methods agree on the sign. They span 0.01 eV, or 4% of their mean size.", "parts_in_r²SCAN_eV": {"initial_state": -0.13, "screening": -0.11}, "alignment_and_images_included_in_r²SCAN_eV": -0.11, "reference_sites_in_r²SCAN": [{"neighbours": "4 O at 1.79 to 1.82 Å", "Bader_charge_e": 2.45}]}, {"line": "O 1s", "atom": "O3", "which": "the O whose bonds the defect changes most, or one of several such, which is on or near a site of its own, 1.8 Å from the nearest part of the defect", "neighbours_in_r²SCAN": "1 Al at 1.77 Å, 1 Zr at 2.38 Å and 2 La at 2.48 to 2.49 Å", "Bader_charge_in_r²SCAN_e": -1.53, "against": "the line of O on the same kind of site in the perfect crystal", "shift_eV": {"r²SCAN": 0.44, "HSE06": 0.42, "PBEsol": 0.43}, "shift_from_the_mean_line_of_all_its_sites_eV": {"r²SCAN": 0.57, "HSE06": 0.55, "PBEsol": 0.56}, "agreement_between_methods": "The three methods agree on the sign. They span 0.02 eV, or 5% of their mean size.", "parts_in_r²SCAN_eV": {"initial_state": 0.17, "screening": 0.27}, "alignment_and_images_included_in_r²SCAN_eV": -0.26, "reference_sites_in_r²SCAN": [{"share": 0.33, "neighbours": "6 La at 2.73 Å", "Bader_charge_e": -1.44, "shift_from_the_mean_eV": -0.26}, {"is_this_atom's": true, "share": 0.67, "neighbours": "4 La at 2.37 to 2.45 Å", "Bader_charge_e": -1.36, "shift_from_the_mean_eV": 0.13}]}], "structure_in_r²SCAN": {"shape": "One Zr lies 0.47 Å from a 7-fold site of La, with 5 O at 2.06 to 2.38 Å and 1 Al at 3.17 Å. One Al lies 0.95 Å from a 7-fold site of La, with 4 O at 1.77 to 1.83 Å, 1 Zr at 3.17 Å and 2 La at 3.23 Å. Those two atoms are 3.17 Å apart.", "largest_force_eV_per_Å": 0.03, "triplet_above_the_closed_shell_at_this_structure_and_k_point_eV": 0.73, "nearest_and_most_shifted_atoms": {"columns": "atom, x, y and z (Å from the defect's middle), Bader charge (e), and initial-state shift (eV; Al 2p, La 3d, O 1s and Zr 3d) from its own site in the perfect crystal, or for one of the defect's own atoms from its reference", "rows": ["Zr1 0.000 -1.278 -0.940 +1.88 -1.11", "Al2 0.000 1.279 0.941 +2.45 -0.13", "O3 0.000 -0.459 1.299 -1.53 +0.17", "O4 1.510 2.211 1.134 -1.53 +0.07", "O5 -1.510 2.210 1.135 -1.53 +0.07", "O6 0.000 0.981 -0.865 -1.51 +0.21", "O7 1.961 -1.822 -0.603 -1.38 +0.22", "O8 -1.961 -1.823 -0.602 -1.38 +0.22", "O9 -0.001 -2.772 -2.404 -1.42 +0.44", "La10 -1.968 2.400 -1.364 +2.09 +0.02", "La11 1.968 2.401 -1.364 +2.09 +0.02", "O12 -2.252 0.326 -2.875 -1.42 -0.28", "O13 2.252 0.328 -2.874 -1.42 -0.28", "La14 1.893 -1.965 1.865 +2.00 -0.05", "La15 -1.896 -1.965 1.864 +2.00 -0.05", "La16 -1.936 -4.207 -1.138 +2.02 +0.12", "O17 2.237 0.068 3.483 -1.41 -0.41", "O18 -2.238 0.068 3.483 -1.41 -0.41", "O19 0.001 3.948 3.489 -1.42 -0.30"]}, "references": {"Al_La(0)": "One Al lies 0.88 Å from a 7-fold site of La, with 4 O at 1.79 to 1.82 Å.", "Zr_La(+1)": "One Zr lies on a 7-fold site of La, with 6 O at 2.06 to 2.24 Å."}, "primitive_cell_Å": ["3.9352 0.0000 0.0000", "-1.9676 3.4080 0.0000", "0.0000 0.0000 6.1270"], "supercell_matrix": [[2, 4, 0], [2, -2, 0], [-1, -2, -2]], "nearest_image_Å": 13.6}, "run_times": ["r²SCAN relaxation in VASP, with core levels and a triplet's single point, 3 runs (120 atoms): 2,129 to 4,998 s each on 16 vCPUs (AMD EPYC).", "r²SCAN relaxation of the perfect cell in VASP, with core levels (120 atoms): 1,021 s on 16 vCPUs (AMD EPYC).", "r²SCAN single point in VASP, and its Bader charges in critic2, 4 runs (120 atoms): 481 to 2,693 s each on 16 vCPUs (AMD EPYC).", "r²SCAN single points without a core hole and with each, in VASP, from a semilocal warm-up, 4 runs (120 atoms): 1,868 to 3,033 s each on 16 vCPUs (AMD EPYC, Intel Xeon).", "HSE06 single point without a core hole, in VASP, from a semilocal warm-up, 4 runs (120 atoms): 1,283 to 1,659 s each on 16 vCPUs (AMD EPYC, Intel Xeon).", "HSE06 single point with a core hole, in VASP, from a semilocal warm-up, 7 runs (120 atoms): 1,027 to 2,229 s each on 16 vCPUs (AMD EPYC, Intel Xeon).", "PBEsol single points without a core hole and with each, in VASP, from a semilocal warm-up, 4 runs (120 atoms): 328 to 1,044 s each on 16 vCPUs (AMD EPYC, Intel Xeon).", "PBEsol single point without a core hole, in VASP, from a semilocal warm-up (120 atoms): 292 s on 16 vCPUs (AMD EPYC)."]}